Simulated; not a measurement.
{"formula": "CaAg2GeS4", "space_group": "I222", "property": "phonon spectrum", "method": {"name": "harmonic phonons by finite displacements in r²SCAN", "program": "Our DFT code for the forces and phonopy 4.13 for the interpolation, with our own scripts for the force constants and sums", "known_error": "In our tests of r²SCAN, 11 of 136 crystals with a measured structure had an imaginary mode, and in 7 crystals whose lowest mode was at 20i to 73i cm⁻¹, VASP's lay within 9 cm⁻¹ of it."}, "notes": ["The force constants are from frozen waves at 5 distinct wavevectors, on a superlattice that is at least 12 Å across.", "The LO–TO splitting is from Born charges and ε∞ found by perturbation theory in our DFT code with r²SCAN.", "The optical frequencies at Γ are without the shift of the longitudinal modes.", "The zone's boundary is listed only where a wave doubles the cell.", "The dispersion's lines are in the reciprocal axes of the conventional cell, and run from Γ up to the wave that doubles the primitive cell. A point with * is interpolated, which is least sure for the lowest branches, and can make a real mode imaginary. At ζ = 0 the longitudinal modes have their shift for that direction.", "A negative frequency is an imaginary one.", "Wavevectors q are in the reciprocal axes of the conventional cell.", "The remaining notes are on the crystal's structure and ground state.", "r²SCAN puts Cu's and Ag's filled d levels too high, so such a compound's gap is typically 0.6 to 1.1 eV too narrow, and can close."], "caution": "Some of these results are doubtful; see the notes after them.", "structure": {"cell": {"a": 6.842, "b": 7.147, "c": 7.164}, "sites": [["Ag", "4g", 0, 0.2914, 0], ["Ca", "2b", 0.5, 0, 0], ["Ge", "2c", 0, 0, 0.5], ["S", "8k", 0.1866, 0.1817, 0.3225]], "relaxed_in": "r²SCAN", "starting_structure": "a calculated one, made by putting other elements into a structure from the Materials Project or the Crystallography Open Database and relaxing it with the learned potential PET-OMat"}, "values": {"has_imaginary_modes": true, "most_imaginary_frequency_cm-1": -61, "most_imaginary_at": "q = (0, 0, 1)", "highest_frequency_cm-1": 407, "optical_frequencies_at_gamma_cm-1": [52, 53, 55, 66, 75, 76, 93, 128, 170, 172, 178, 183, 217, 218, 237, 261, 263, 356, 384, 386, 386], "highest_longitudinal_frequency_at_gamma_cm-1": 407, "frequencies_at_zone_boundary_cm-1": {"q = (0, 0, 1)": [-61, -50, 33, 37, 45, 69, 70, 88, 94, 125, 136, 136, 172, 182, 200, 210, 211, 267, 269, 270, 363, 391, 393, 397], "q = (1/2, 0, 1/2)": [-46, 34, 37, 46, 56, 62, 71, 89, 89, 99, 122, 152, 173, 189, 196, 212, 237, 244, 247, 268, 362, 385, 392, 392], "q = (1/2, 1/2, 0)": [16, 20, 42, 55, 58, 62, 70, 88, 92, 102, 132, 142, 161, 165, 216, 219, 238, 239, 257, 269, 362, 387, 388, 394], "q = (0, 1/2, 1/2)": [22, 28, 39, 50, 51, 61, 71, 72, 95, 120, 130, 146, 166, 176, 200, 223, 224, 243, 265, 270, 361, 386, 389, 394]}, "dispersion_cm-1": {"(ζ, 0, 0)": {"ζ = 0": [0, 0, 0, 52, 55, 55, 66, 76, 84, 93, 138, 170, 178, 178, 183, 217, 218, 237, 263, 280, 356, 384, 386, 407], "ζ = 1/4*": [-16, 23, 42, 50, 52, 65, 67, 82, 83, 87, 127, 166, 167, 181, 190, 216, 229, 236, 257, 280, 358, 383, 389, 402], "ζ = 1/2*": [-35, 25, 36, 43, 51, 63, 64, 83, 86, 100, 127, 163, 164, 187, 199, 212, 233, 243, 246, 279, 363, 385, 392, 393], "ζ = 3/4*": [-52, -40, 35, 42, 47, 58, 63, 76, 92, 117, 137, 162, 176, 177, 200, 207, 215, 259, 261, 274, 364, 390, 390, 395], "ζ = 1": [-61, -50, 33, 37, 45, 69, 70, 88, 94, 125, 136, 136, 172, 182, 200, 210, 211, 267, 269, 270, 363, 391, 393, 397]}, "(0, ζ, 0)": {"ζ = 0": [0, 0, 0, 53, 54, 55, 66, 75, 76, 93, 128, 170, 172, 182, 183, 218, 234, 261, 263, 270, 356, 386, 386, 403], "ζ = 1/4*": [-6, 23, 30, 45, 51, 67, 71, 75, 84, 97, 130, 152, 168, 174, 193, 215, 244, 263, 264, 265, 357, 387, 387, 401], "ζ = 1/2*": [-20, -3, 31, 38, 43, 64, 68, 94, 104, 109, 133, 138, 168, 171, 178, 217, 244, 262, 266, 266, 361, 389, 390, 397], "ζ = 3/4*": [-51, -41, 32, 38, 45, 66, 67, 96, 96, 117, 136, 146, 170, 176, 181, 213, 228, 267, 268, 268, 363, 390, 392, 396], "ζ = 1": [-61, -50, 33, 37, 45, 69, 70, 88, 94, 125, 136, 136, 172, 182, 200, 210, 211, 267, 269, 270, 363, 391, 393, 397]}, "(0, 0, ζ)": {"ζ = 0": [0, 0, 0, 52, 53, 56, 66, 75, 93, 113, 128, 172, 178, 179, 183, 217, 218, 237, 261, 282, 356, 384, 386, 403], "ζ = 1/4*": [-13, 17, 35, 41, 45, 59, 66, 79, 90, 109, 127, 173, 175, 181, 190, 214, 228, 229, 261, 279, 357, 384, 388, 400], "ζ = 1/2*": [-28, -23, 31, 42, 56, 60, 68, 81, 83, 110, 127, 172, 176, 185, 199, 200, 217, 246, 265, 274, 361, 386, 391, 394], "ζ = 3/4*": [-54, -39, 33, 43, 51, 59, 69, 83, 91, 120, 133, 156, 171, 180, 198, 208, 212, 261, 268, 271, 363, 389, 392, 395], "ζ = 1": [-61, -50, 33, 37, 45, 69, 70, 88, 94, 125, 136, 136, 172, 182, 200, 210, 211, 267, 269, 270, 363, 391, 393, 397]}}, "density_of_states": {"bin_width_cm-1": 25, "percent_of_modes": [2, 11, 12, 9, 4, 5, 9, 4, 8, 6, 9, 0, 0, 0, 4, 12, 0], "percent_imaginary": 3.6}, "mean_frequency_cm-1": null, "zero_point_energy_meV_per_atom": null, "vibrational_entropy_J_per_K_mol_atoms": null, "isochoric_heat_capacity_J_per_K_mol_atoms": null}, "ground_state": {"method": "r²SCAN", "program": "our DFT code", "energy_above_hull_meV_per_atom": 33, "magnetic_order": "none"}, "notes_on_the_results": {"notes": ["There are imaginary modes at 2 of the 5 wavevectors that were calculated. The lowest calculated mode is 61i cm⁻¹ at the zone-boundary point q = (0, 0, 1). It has 54% of its kinetic energy on Ca and 36% on S. Ca moves furthest. So the crystal would distort at 0 K, unless zero-point motion prevents it. Heat can make such a structure stable, which harmonic phonons can't show.", "The sums over the modes don't count as values, since they need every mode to be real. With every imaginary mode, which is 3.6% of all, taken as a real one of the same size, the sums over the zone give a mean frequency of 174 cm⁻¹, a zero-point energy of 32.4 meV per atom, and at 298 K an entropy of 37.9 and a heat capacity of 23.0 J/(K·mol of atoms). The lowest gap in the spectrum runs from 282 to 356 cm⁻¹."]}, "run_times": {"this_property": ["Our DFT code, r²SCAN single point (8 atoms, 360 k-points): 24 s on 4 vCPUs (AMD EPYC).", "Our DFT code, r²SCAN single point, 57 runs: from 11 s (8 atoms, 360 k-points) to 38 s (16 atoms, 180 k-points) on 16 vCPUs (AMD EPYC), summing to 23 min.", "Our DFT code, r²SCAN DFPT permittivity and Born charges with their ground state (8 atoms, 5×5×5 k-mesh, further k-points of its own for the field's response): 15 s on 16 vCPUs (AMD EPYC).", "phonopy, phonon spectrum and thermal properties from given force constants (8 atoms): 4 s on 4 vCPUs (AMD EPYC).", "phonopy, phonon density of states from given force constants (8 atoms): 3 s on 4 vCPUs (AMD EPYC).", "phonopy, phonon dispersion from given force constants (8 atoms): 2 s on 4 vCPUs (AMD EPYC).", "Together these used 6.1 vCPU-hours."]}}